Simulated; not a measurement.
{"step": "AlH(Me-amd)* → Al(Me-amd)* + H*", "abbreviations": {"Me-amd": "N,N'-dimethylacetamidinate, C4H9N2"}, "face": "Al₃Sc(111)", "about": "Part of a network of reactions for the thermal atomic layer deposition of Al3Sc on itself. The slab was cut from the crystal at rev-vdW-DF2's lattice (a = 4.094 Å), and is 7.3 Å thick, with its lowest 50% of atoms held and Al and Sc outermost. In rev-vdW-DF2 it had the lowest surface energy of 9 endings of 5 low-index faces that aren't polar, each in its smallest cell, at chemical potentials midway between those of the film's equilibria with its two neighbouring solids. In rev-vdW-DF2's tests of this slab with Cl, CO and an adatom, a finer k-mesh than the energies' moved an energy of adsorption by up to 0.03 eV (2.3%), a wider cell (where the site was the same) by 0.04 eV (2.8%), and more held layers by 0.11 eV (7.6%), where the percentages are of those energies' mean size.", "method": "Plane-wave PAW DFT in our DFT code. rev-vdW-DF2 made the structures and vibrations, from starts that learned potentials proposed, and r²SCAN+rVV10, optB88-vdW and RPBE are single points on those structures. optB88-vdW is close kin to rev-vdW-DF2, so their agreement shows little, and RPBE has no dispersion, so it binds large fragments too weakly. A star marks what is adsorbed. Each fragment is alone in its cell on a clean face, where a film that grows is crowded and rough. Energies are electronic, with no zero-point energy unless they say so. The slab is Al48Sc16, with its lowest 32 atoms held, in a cell of 1.16 nm² by 27.5 Å, with a dipole correction. Its k-mesh is 2×2 shifted for structures and 3×3 shifted for energies, which are extrapolated from a Gaussian smearing of 0.2 eV. Each energy had a search for lower electronic states. rev-vdW-DF2's also tested for a magnet, and the other methods have spin only where it found one. Wavenumbers are with the slab held still, so by the reduced mass the stretch of a bond to one of its atoms is too low, by up to about half where that atom is much the lighter. Reactants and products are each at their lowest found, and apart, from runs that aren't among those timed here. Atoms count as bonded within 1.22 times the sum of their covalent radii plus 0.1 Å, and hollows of different stacking aren't told apart.", "search": "The learned potential PET-MAD began 18 scans and 40 guesses with the bonds half made, and refined the lowest, which it also tried at 24 other places. Another learned potential climbed from 32 copies of the lowest tops. DFT tried 4 of the lowest paths, and a lower one may exist. Moves between sites and conformers are taken to be faster than the step. One calculator jumped between all these structures, which is the likely cause of any warning on its trajectory's energy.", "known_errors": ["Against 15 barriers of small molecules on Ru, Rh, Ir and NiAl, derived from measurements (three are those of functionals that match molecular beams, one of them RPBE), the mean absolute error was 0.41 eV (46% of the mean size) in rev-vdW-DF2, 0.50 (55%) in r²SCAN+rVV10, 0.35 (39%) in optB88-vdW and 0.16 (18%) in RPBE. On average rev-vdW-DF2 put the 7 from the gas 0.56 eV (77%) too low, the 5 splittings on the surface 0.29 eV (31%) too low and the 3 recombinations 0.28 eV (22%) too high. In rev-vdW-DF2, 29 differences between them of over 0.2 eV (0.87 on average) were 58% off, and 86% had the right sign. So rev-vdW-DF2 missed our pass mark (0.2 eV and 25%, with differences under 50% off and 85% right in sign). RPBE met it. Trends between faces are barely tested. No measured case had a halogen, a precursor or a large ligand, or was on Mo or a silicide.", "In all 26 whole reactions that were checked against tabulated enthalpies (of metal halides, carbonyls and RuO₄), all four methods put the way from the gaseous precursor to the film too far uphill, by a mean 1.6 to 1.9 eV a molecule (47% to 57% of the mean size). Their spread doesn't show this error, and how it's shared among the steps is unknown.", "A random 162 steps were searched again on PET-MAD alone, about three times as hard and from another seed. In rev-vdW-DF2 its top was over 0.1 eV lower (about 14% of a typical barrier) in 24, and that much higher in 11. Only 10 of the lower ones were converged saddles that lead to the products, and those were at most 0.5 eV lower.", "As a test of the program alone, VASP made r²SCAN+rVV10 single points on the same structures for 1099 steps of smaller fragments without spin. Its barriers differed from our DFT code's by a mean 0.004 eV (0.6% of their mean size), and by at most 0.03."], "outcome": "The top is a saddle that was converged on DFT's forces, with a negative curvature along its mode. DFT relaxations from its two sides gave the structures before and after it. Those could stop at 0.05 eV/Å, so either may be a shelf and no true minimum.", "top_above_the_reactants_eV": {"rev-vdW-DF2": 0.6, "r²SCAN+rVV10": 0.62, "optB88-vdW": 0.64, "RPBE": 0.51, "range": "0.13 eV, 22% of their mean size (0.04 eV without RPBE)"}, "reaction_energy_eV": {"rev-vdW-DF2": 0.09, "r²SCAN+rVV10": -0.08, "optB88-vdW": 0.09, "RPBE": 0.21, "range": "0.29 eV, 247% of their mean size (0.17 eV without RPBE)", "signs": "differ"}, "rates": {"about": "By transition-state theory, at kT/h over the highest in free energy of the top and the two sides, with no tunnelling, diffusion or count of equivalent paths. Where two fragments meet, a constant is per site, and is to be multiplied by both coverages. The adsorbate's atoms vibrate harmonically on a rigid slab, with imaginary modes and those under 50 cm⁻¹ raised to that, which understates the entropy of what is loosely bound.", "°C": [200, 300, 400], "forward": {"rev-vdW-DF2_zero_point_change_to_the_top_eV": -0.08, "rev-vdW-DF2_prefactor_over_the_top_at_300_°C_per_s": "2.1e+13", "log10_rate_constant_per_s": {"rev-vdW-DF2": [7.7, 8.8, 9.5], "r²SCAN+rVV10": [7.5, 8.6, 9.3], "optB88-vdW": [7.3, 8.4, 9.2], "RPBE": [8.7, 9.6, 10.1], "range": [1.4, 1.2, 0.9], "range_without_RPBE": [0.4, 0.4, 0.3]}}, "backward": {"rev-vdW-DF2_zero_point_change_to_the_top_eV": -0.08, "rev-vdW-DF2_prefactor_over_the_top_at_300_°C_per_s": "6.4e+14", "log10_rate_constant_per_s": {"rev-vdW-DF2": [10.1, 11.0, 11.7], "r²SCAN+rVV10": [8.1, 9.4, 10.3], "optB88-vdW": [9.7, 10.7, 11.4], "RPBE": [12.4, 12.9, 13.1], "range": [4.3, 3.5, 2.8], "range_without_RPBE": [2.0, 1.6, 1.4]}}}, "in_rev-vdW-DF2": {"apart": {"AlH(Me-amd)*": "Al to 2 Al and 1 Sc; H to 1 Sc", "Al(Me-amd)*": "Al to 3 Al and 1 Sc; N to 1 Sc", "H*": "H to 2 Al and 1 Sc"}, "along_the_path": {"before": {"eV_against_the_top_on_the_structures_mesh": -0.63, "parting_Al1–H17_Å": 1.67, "bonded": "Al to 2 Al and 1 Sc; H to 1 Sc"}, "top": {"eV_against_the_top_on_the_structures_mesh": 0.0, "parting_Al1–H17_Å": 2.4, "bonded": "Al to 2 Al and 1 Sc; H to 1 Al and 1 Sc"}, "after": {"eV_against_the_top_on_the_structures_mesh": -0.35, "parting_Al1–H17_Å": 4.62, "bonded": "Al to 3 Al; H to 2 Al and 1 Sc"}}, "at_the_top": {"bonds_to_the_slab_Å": {"Al1–Al(s)": [2.71, 2.71], "Al1–Sc(s)": [2.85], "H17–Al(s)": [1.86], "H17–Sc(s)": [2.04]}, "own_bonds_Å": {"Al1–N6": 1.93, "C2–N6": 1.44, "Al1–C7": 2.36, "N6–C7": 1.34, "C7–C8": 1.5, "Al1–N12": 1.94, "C7–N12": 1.34, "N12–C13": 1.44}, "bader_charge_e": -0.6, "bader_charges_e": {"Al1": 1.0, "C2": 0.37, "N6": -1.38, "C7": 0.99, "C8": 0.02, "N12": -1.37, "C13": 0.37}, "work_function_eV": {"clean": 4.43, "with_it": 3.04}, "d_band_centre_of_the_bonded_atoms_when_clean_eV": 1.95, "largest_move_of_a_slab_atom_Å": 0.27, "wavenumbers_cm-1": "193i 45i 27 32 42 70 90 103 108 128 153 174 216 251 273 311 486 548 576 579 753 794 928 1008 1035 1065 1086 1105 1121 1136 1252 1347 1380 1398 1414 1427 1436 1440 1445 1447 1497 1509 2895 2898 2942 2949 2952 2973 3001 3018 3051", "structure_Å": "Al1 0.00 0.00 1.97; C2 1.95 -1.83 3.76; H3 2.55 -2.00 2.85; H4 1.54 -2.80 4.08; H5 2.63 -1.45 4.54; N6 0.92 -0.87 3.43; C7 0.16 -0.22 4.32; C8 0.26 -0.36 5.80; H9 0.58 -1.37 6.08; H10 -0.69 -0.13 6.29; H11 1.01 0.35 6.19; N12 -0.70 0.58 3.68; C13 -1.67 1.45 4.31; H14 -1.20 2.19 4.98; H15 -2.43 0.88 4.89; H16 -2.20 2.00 3.53; H17 1.37 1.83 1.23; Sc(s) -0.10 1.86 -0.18; Al(s) -1.68 -0.63 -0.07; Al(s) 1.37 -0.71 -0.26; Al(s) 2.77 1.87 0.02"}}, "run_times": ["a search for a fragment's poses with the learned potential PET-MAD (81 atoms): 1,153 s on 16 vCPUs (AMD EPYC).", "a search for a step's saddles with the learned potential PET-MAD (81 atoms): 1,787 s on 16 vCPUs (AMD EPYC).", "rev-vdW-DF2 search for a saddle and its ends in our DFT code, with the learned potential PET-MAD choosing the steps, 2 runs (81 atoms): 118 to 1,110 s each on 16 vCPUs (AMD EPYC).", "rev-vdW-DF2 relaxation of a slab in our DFT code (64 atoms): 17 s on 16 vCPUs (AMD EPYC).", "rev-vdW-DF2 single point on a slab in our DFT code, with a search for lower electronic states, 3 runs (64 to 81 atoms): 16 to 240 s each on 16 vCPUs (AMD EPYC).", "r²SCAN+rVV10 single point on a slab in our DFT code, with a search for lower electronic states, 2 runs (64 to 81 atoms): 87 to 106 s each on 16 vCPUs (AMD EPYC).", "optB88-vdW single point on a slab in our DFT code, with a search for lower electronic states, 2 runs (64 to 81 atoms): 23 to 35 s each on 16 vCPUs (AMD EPYC).", "RPBE single point on a slab in our DFT code, with a search for lower electronic states, 2 runs (64 to 81 atoms): 19 to 34 s each on 16 vCPUs (AMD EPYC).", "searches for saddles and their ends with a learned potential, and not DFT (81 atoms): 30 s on one shared H100.", "rev-vdW-DF2 force constants of an adsorbate by finite differences in our DFT code, 3 runs (81 atoms): 361 to 672 s each on 16 vCPUs (AMD EPYC)."]}